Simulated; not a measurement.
{"formula": "Ag6TeO6", "space_group": "R-3", "property": "large polarons", "method": {"name": "r²SCAN, by Fröhlich's model and Feynman's solution of it, from the band masses, the Born charges and the vibrations at Γ", "program": "dft", "known_error": "In our tests on six simple semiconductors and halides, the electrons' coupling lay within 20% of the value that follows from measurements in five (listed by Devreese, arXiv:cond-mat/0004497) and was half of it in CuCl (whose measured phonon we took from memory), and holes, edges of d or f bands and compounds of Pb, Bi or Po weren't tested."}, "notes": ["Spin–orbit coupling is left out. Where an edge is made of the levels of Te, other than s levels, it can change that carrier's mass severalfold, and the other values change with the mass.", "Masses are in electron masses, at the polar phonons' energy from each band edge, and α is the Fröhlich coupling. The model leaves out short-range forces, which can trap a carrier whatever its α.", "Here k is in the reciprocal vectors of the cell that is given.", "The remaining notes are on the crystal's structure and ground state.", "r²SCAN puts Cu's and Ag's filled d levels too high, so such a compound's gap is typically 0.8 to 1.5 eV too narrow, and can close."], "caution": "Some of these results are doubtful; see the notes after them.", "values": {"electron_frohlich_coupling": 1.77, "electron_polaron_binding_meV": 48, "electron_polaron_mass_m_e": 0.79, "hole_frohlich_coupling": 3.24, "hole_polaron_binding_meV": 90, "hole_polaron_mass_m_e": 4.3, "mean_longitudinal_polar_phonon_meV": 27}, "structure": {"cell": {"a": 10.262, "c": 6.113}, "sites": [["Ag", "18f", 0.0878, 0.277, 0.6272], ["Te", "3a", 0, 0, 0], ["O", "18f", 0.0869, 0.1768, 0.1897]], "relaxed_in": "r²SCAN", "starting_structure": "a guess, made by putting other elements into another crystal's structure, and relaxing or resizing it with learned potentials"}, "ground_state": {"method": "r²SCAN", "program": "dft", "energy_above_hull_meV_per_atom": 0, "magnetic_order": "none"}, "notes_on_the_results": {"notes": ["ε∞ is 6.12 and ε₀ is 14.2, and 1/ε∞ − 1/ε₀, as a mean over directions, is 0.0917. The longitudinal polar modes that screen most lie between 8 and 74 meV. One mean stands for them only roughly.", "Electrons, at Γ: the conductivity mass is 0.57, and α uses ⟨√m⟩² = 0.57. Summed over the polar modes, α is 1.77, and with a mean phonon of 27 meV the length √(ħ/2mω) is 15.8 Å. The polaron is bound by 48.2 meV, and its mass is 0.79.", "Holes, at a point near k = (0.52, 0.25, 0.14): the conductivity mass is 1.5, and α uses ⟨√m⟩² = 1.9. Summed over the polar modes, α is 3.24, and with a mean phonon of 27 meV the length √(ħ/2mω) is 8.7 Å. The polaron is bound by 90.1 meV, and its mass is 4.3. With the band's anisotropy, the coupling is taken to add to the polaron's mass as α = 4.26 would in a round band. By direction and band, the masses run from about 0.80 to 11 or more, so one mass stands for them only roughly.", "With so narrow a calculated gap, ε∞ and a light band's mass can be far off, and the polarons' values with them.", "The remaining notes are on the crystal's structure and ground state.", "The crystal's relaxation moved far from the starting structure."]}, "run_times": {"this_property": ["r²SCAN DFPT Γ-point phonons, permittivity and Born charges with their ground state (13 atoms, 5×5×5 k-mesh, further k-points of its own for the field's response): 64 s on 16 vCPUs (AMD EPYC).", "r²SCAN single point with band energies, 2 runs (13 atoms, 5×5×5 k-mesh): 9 s (bands at 77 k-points) and 23 s (bands at 393 k-points) on 16 vCPUs (AMD EPYC).", "r²SCAN single point with band energies (13 atoms, 5×5×5 k-mesh, bands at 1 k-point): 10 s on 4 vCPUs (AMD EPYC).", "Together these used 26 vCPU-minutes."]}}